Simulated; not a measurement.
{"formula": "Mg2Ag7Sn2", "space_group": "C2/m", "property": "electric field gradients and quadrupole couplings", "method": {"name": "r²SCAN", "program": "dft", "known_error": "In our tests on 74 crystals, 83 quadrupole couplings of various elements lay typically 10% from the measured ones, and within 25% four times in five, though small ones can be far off."}, "notes": ["The gradients are for atoms at rest. Vzz is the tensor's principal value of largest size. A coupling is the size of eQVzz/h, for the isotope's tabulated quadrupole moment Q (Stone, IAEA, INDC(NDS)-0833, 2021). A site's number counts its element's sites in the structure's order.", "Spin–orbit coupling is left out, which can move the gradients at and beside Sn. In our tests it moved some heavy elements' by next to nothing, and Bi's in Bi₂Se₃ by over half.", "The remaining notes are on the crystal's structure and ground state.", "r²SCAN puts grey tin, the reference for Sn, about 0.1 eV per atom too far below white tin, the metal (against the real difference in Mehl et al., arXiv:2010.07168). So a metal's formation energy can be about 0.1 eV too high for each Sn atom, as our fit to measured intermetallics also finds, with a wide scatter. That changes its energy above the hull only where elemental Sn is a competing phase."], "caution": "Some of these results are doubtful; see the notes after them.", "values": {"sites": {"Mg": {"Vzz_1e21_V_per_m2": 1.19, "asymmetry": 0.57, "Vzz_axis": "along b", "isotope": "25Mg", "quadrupole_coupling_size_MHz": 5.75, "highest_NQR_line_MHz": 1.63}, "Ag1": {"Vzz_1e21_V_per_m2": 10.0, "asymmetry": 0.59}, "Ag2": {"Vzz_1e21_V_per_m2": -3.47, "asymmetry": 0.64}, "Ag3": {"Vzz_1e21_V_per_m2": -3.75, "asymmetry": 0.79}, "Sn": {"Vzz_1e21_V_per_m2": 7.08, "asymmetry": 0.23}}}, "structure": {"cell": {"a": 9.82, "b": 9.635, "c": 5.079, "beta": 116.44}, "sites": [["Mg", "4g", 0, 0.2233, 0], ["Ag", "2c", 0, 0, 0.5], ["Ag", "4i", 0.4094, 0, 0.6803], ["Ag", "8j", 0.1656, 0.2441, 0.6573], ["Sn", "4i", 0.257, 0, 0.0448]], "relaxed_in": "r²SCAN", "starting_structure": "a calculated one from the Alexandria database"}, "ground_state": {"method": "r²SCAN", "program": "dft", "energy_above_hull_meV_per_atom": 74, "magnetic_order": "none"}, "notes_on_the_results": {"notes": ["At Ag1, Ag2, Ag3 and Sn, a coarser mesh of k-points may change the gradient by up to a quarter, or by 0.04 × 10²¹ V/m² where it is small."]}, "run_times": {"this_property": ["r²SCAN single point with electric field gradients, 2 runs (11 atoms): 17 s (486 k-points) and 38 s (968 k-points) on 16 vCPUs (Intel Xeon)."]}}